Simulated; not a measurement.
{"formula": "Ca2LaIr", "space_group": "Pnma", "property": "optical response and colour of a metal", "method": {"name": "r²SCAN", "program": "dft", "known_error": "In our tests on 21 metals, its reflectance near 633 nm missed the measured one by 4 percentage points in the median, but by 19 to 28 in copper, TiN and AuAl₂, and in an earlier test by 38 in VN."}, "notes": ["The spectrum is that of independent particles, without local fields or spin–orbit coupling. The free electrons' damping isn't calculated, but taken as 0.1 eV. The transitions between bands are smeared by 0.1 eV, and their lifetimes, which would smooth peaks and dips, are left out.", "A reflectance is a flat surface's at normal incidence, and the colour is that of its mirror reflection in daylight. They and ε are means over polarisations. The film is free-standing and has that mean ε, and the sunlight is AM1.5G. The sphere is far smaller than the wavelength, and a value for a range is a mean over photon energy.", "r²SCAN misplaces the f levels of La, so the transitions from or to them are unreliable.", "The lowest plasmon is taken as the first energy at which ε₁ rises through zero with an ε₂ under 2, or under 5 if that zero is sharp. The strongest peak of energy loss can lie far higher. Over 8 eV ε₁ often grazes zero, so the plasmon can be many eV wide, and another zero could have counted. Its energy hasn't been tested against measurement."], "caution": "The crystal's structure or ground state is in some doubt; see the notes after the results.", "structure": {"cell": {"a": 7.619, "b": 9.734, "c": 6.64}, "sites": [["Ca", "8d", 0.166, 0.0699, 0.168], ["La", "4c", 0.053, 0.25, 0.6526], ["Ir", "4c", 0.3714, 0.25, 0.4854]], "relaxed_in": "r²SCAN", "starting_structure": "a calculated one from the Alexandria database"}, "values": {"unscreened_plasma_energy_of_free_electrons_eV": 1.76, "least_unscreened_plasma_energy_over_polarisations_eV": 1.54, "polarisation_of_plasmon_and_onset": "along a", "lowest_plasmon_eV": 11.31, "interband_onset_eV": null, "reflectance_percent": {"450 nm": 47, "550 nm": 50, "633 nm": 53, "650 nm": 54}, "permittivity_at_633_nm": {"ε1": -2.1, "ε2": 14}, "interband_ε2": {"0.5 eV": 66, "0.75 eV": 39, "1 eV": 26, "1.25 eV": 21, "1.5 eV": 17, "2 eV": 13, "3 eV": 9.4, "5 eV": 5.0}, "plasmonic_quality_−ε1/ε2_at_633_nm": 0.15, "colour_CIELAB": {"L*": 76, "a*": 1, "b*": 3, "C*": 4}, "sunlight_absorbed_by_an_opaque_piece_percent": 46, "daylight_through_a_10_nm_film_percent": 34, "width_of_hyperbolic_range_eV": 0.0, "absorption_of_a_small_sphere_in_water_um2_per_um3": {"400 to 700 nm": 23, "700 to 1350 nm": 7.0}, "mean_interband_ε2_from_800_to_2500_nm": 31}, "ground_state": {"method": "r²SCAN", "program": "dft", "energy_above_hull_meV_per_atom": 19, "magnetic_order": "none"}, "notes_on_the_results": {"notes": ["The free electrons' plasma energy is 1.76 eV (1.9 along a, 1.5 along b and 1.8 along c). The plasmon is given for light polarised along a, where the crystal conducts best. That polarisation's ε₁ first rises through zero at 0.15 eV, but with an ε₂ of 194 that is too damped to count as a plasmon. The lowest zero that is sharp, or has little loss, is the plasmon at 11.31 eV.", "For light polarised along a, the ε₂ of the transitions between bands is already over 1 at 0.3 eV, the lowest energy that is looked at, so no onset is given. A clear window, in which it stays under 1 just above the plasmon, is looked for only where the plasmon lies under 5 eV.", "At 633 nm, by axis, ε is 2.5 + 15i along a, −9.3 + 12i along b and 0.41 + 15i along c. Depending on the polarisation, it reflects 46% along a, 65% along b and 48% along c, a contrast of 18 points by the unrounded values.", "The absorption of a small sphere of it in water has no strong, clear peak between 0.5 and 5 eV, but rises to 83 μm² per μm³ by 5 eV. The sphere's plasmon needs ε₁ near −3.5 and a small ε₂.", "From 1.03 eV to 2.64 eV, ε₁ is negative for one polarisation and positive for another, and that is the widest of several such stretches. But to count as hyperbolic it has to be larger in size than ε₂ in both, and no such range is 0.05 eV wide. Within that stretch it comes nearest at 2.32 eV, where ε is 3.8 + 15i along a, −5.1 + 7.3i along b and 0.51 + 13i along c.", "The remaining notes are on the crystal's structure and ground state.", "The crystal lies 19 meV per atom above another structure of this formula, one from OQMD in space group Cmcm."]}, "run_times": {"this_property": ["r²SCAN single point with independent-particle optics (16 atoms, 120 k-points, 60-point k-mesh for the optics, 338 bands, k·p interpolation between the k-points): 10 min on 4 vCPUs (Intel Xeon)."]}}